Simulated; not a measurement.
{"formula": "Ac3Cu2AlO9", "space_group": "P-3m1", "property": "Bader charges", "method": {"name": "r²SCAN, with Bader's analysis of the density", "program": "our DFT code", "known_error": "In our tests on over 100 crystals, our DFT code's and VASP's mean charges of an element differed by 0.01 e in the median, and by about 0.3 e at most, in perchlorates, where our DFT code's match a calculation with all the electrons."}, "notes": ["Sites are numbered by element in the order of the structure's list, and are given only where an element's atoms differ by 0.05 e or more.", "A Bader charge is not an oxidation state: in a salt it's usually smaller, and in an alloy it also counts how the atoms share the space.", "Our own script averages the atoms' charges, and gives any maximum of the density on a bond between two like atoms of a non-metal or metalloid to those atoms.", "The values leave out spin–orbit coupling.", "The remaining notes are on the crystal's structure and ground state.", "r²SCAN can choose the wrong magnetic order, or give one to a crystal that really has none."], "caution": "The crystal's structure or ground state is in some doubt; see the notes after the results.", "structure": {"cell": {"a": 5.52, "c": 6.749}, "sites": [["Cu", "2d", "1/3", "2/3", 0.3308], ["Al", "1a", 0, 0, 0], ["Ac", "1b", 0, 0, 0.5], ["Ac", "2d", "1/3", "2/3", 0.8339], ["O", "3f", 0.5, 0, 0.5], ["O", "6i", 0.1631, 0.8369, 0.1625]], "relaxed_in": "r²SCAN", "starting_structure": "a calculated one from the Alexandria database"}, "values": {"mean_charges_e": {"Cu": 1.41, "Al": 2.58, "Ac": 2.29, "O": -1.36}, "charges_of_unlike_sites_e": {"O1": -1.22, "O2": -1.44}, "mean_basin_volumes_Å3": {"Cu": 7.2, "Al": 3.1, "Ac": 19.2, "O": 11.4}}, "ground_state": {"method": "r²SCAN", "program": "our DFT code", "energy_above_hull_meV_per_atom": 28, "magnetic_order": "antiferromagnetic"}, "notes_on_the_results": {"notes": ["The remaining notes are on the crystal's structure and ground state.", "Without a U, the gap in r²SCAN of a compound with moments on an open d shell can be several times too narrow."]}, "run_times": {"this_property": ["Our DFT code, r²SCAN single point with Bader charges (15 atoms, 288 k-points, spin-polarised): 41 s on 16 vCPUs (Intel Xeon)."]}}